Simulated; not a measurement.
{"formula": "MgZrF6", "space_group": "Fm-3m", "property": "refractive index and optical absorption", "method": {"name": "r²SCAN by independent particles, moved to HSE06's gap, without excitons, local fields, phonons or spin–orbit coupling", "program": "dft", "known_error": "In our tests on 54 crystals with direct gaps over 1.2 eV, it missed the refractive index measured below the gap by 3% on average, while Abbe numbers were about a quarter too high, and absorption near the edge was often only half the measured."}, "notes": ["The onsets rest on HSE06's gap, which is too narrow in such halides, and leave out excitons, which lower a real edge and so take back part of that error. In our tests on five, that gap lay from 1.5 eV under the measured edge of absorption to 0.3 above it.", "The remaining notes are on the crystal's structure and ground state.", "The gap of a halide in r²SCAN is typically 25 to 35% too narrow, by our tests."], "values": {"refractive_index_at_long_wavelengths": 1.4, "electronic_permittivity": 1.95, "refractive_index_at_589_nm": 1.41, "abbe_number": 82, "onset_of_direct_absorption_at_1_per_μm_eV": 9.18, "onset_above_band_gap_eV": 0.03, "onset_of_direct_absorption_at_10_per_μm_eV": 9.4, "direct_absorption_at_589_nm_per_μm": 0, "efficiency_of_an_ideal_solar_cell_0.5_μm_thick_by_direct_absorption_percent": 0.0}, "structure": {"cell": {"a": 7.981}, "sites": [["Mg", "4a", 0, 0, 0], ["Zr", "4b", 0.5, 0.5, 0.5], ["F", "24e", 0.2479, 0, 0]], "relaxed_in": "r²SCAN", "starting_structure": "a calculated one from the Materials Project"}, "ground_state": {"method": "r²SCAN", "program": "dft", "energy_above_hull_meV_per_atom": 0, "magnetic_order": "none"}, "notes_on_the_results": {"notes": ["Every transition is moved up by 1.56 eV, which makes the least direct gap 9.15 eV, as in HSE06. That is also its band gap.", "The transition across r²SCAN's least direct gap, at Γ, is forbidden or nearly so: its Kane energy 2|p|²/m is under 0.01 eV. The first transition at that point whose mean Kane energy is 1 eV or more lies 0.60 eV higher.", "Up to 16 eV, the mean ε₂, smoothed, has peaks of 5.3 at 9.8 eV, 1.0 at 12.7 eV and 2.7 at 14.3 eV."]}, "run_times": {"this_property": ["HSE06 single point (8 atoms, 4×4×4 k-mesh): 6 s on 16 vCPUs (AMD EPYC).", "r²SCAN single point with independent-particle optics, 2 runs (8 atoms, 5×5×5 k-mesh): 5 s (1 k-point for the optics, 27 empty bands) and 23 s (38 empty bands) on 4 vCPUs (AMD EPYC).", "Together these used 3.5 vCPU-minutes."]}}